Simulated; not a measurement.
{"material": "amorphous SiO₂", "nominal_atomic_percent": {"O": 66.67, "Si": 33.33}, "how_its_cells_were_made": "The learned potential PET-MAD-S 1.6 cooled 6 melts of about 99 atoms (starting temperature 4300 to 4500 K) at 95 to 99 K/ps, with its pressure corrected to DFT's, to 45% of their starting temperature, and then to 300 K in a few ps. VASP, in r²SCAN+rVV10 without spin, then relaxed each glass's atoms and volume at 0 K. Springs kept the hot anions from pairing. So fast a quench leaves more disorder than a real glass has, and the composition may really crystallise or unmix.", "cell": "Number 1 of 6. One cell's values scatter about the glass's.", "atoms_in_the_cell": {"O": 66, "Si": 33}, "structure": {"method": "A learned potential's quench, last relaxed in r²SCAN+rVV10 by our DFT code.", "cubic_cell_side_angstrom": 11.379, "positions_angstrom": {"O": [[5.24, 5.76, 4.48], [3.53, 0.55, 0.71], [3.39, 4.38, 6.57], [7.06, 1.94, 7.25], [8.9, 4.79, 10.73], [0.08, 2.01, 2.9], [1.12, 8.41, 7.44], [9.25, 2.35, 10.06], [4.82, 8.23, 3.81], [7.82, 0.34, 8.95], [5.45, 8.65, 8.5], [3.32, 10.37, 8.86], [4.8, 1.01, 2.97], [3.65, 9.09, 6.71], [8.85, 7.4, 10.26], [7.33, 6.74, 8.24], [2.51, 10.92, 3.02], [11.23, 0.91, 5.37], [2.28, 4.58, 9.76], [9.13, 1.88, 4.02], [0.8, 6.61, 9.39], [4.48, 5.54, 10.9], [4.74, 6.22, 7.92], [8.83, 8.75, 5.37], [11.13, 4.11, 9.53], [1.14, 0.17, 7.72], [9.1, 8.92, 2.69], [5.4, 5.2, 1.95], [2.72, 8.43, 2.41], [1.67, 3.75, 2.11], [9.16, 4.32, 3.0], [6.88, 2.79, 2.96], [2.99, 5.72, 3.03], [7.84, 10.95, 6.41], [7.84, 3.68, 5.24], [1.86, 9.13, 4.93], [2.6, 1.35, 9.66], [10.4, 10.26, 6.79], [4.76, 10.03, 1.93], [10.1, 1.26, 7.8], [0.36, 9.14, 2.93], [1.01, 4.96, 7.38], [9.38, 6.38, 1.34], [4.88, 7.6, 1.12], [6.0, 4.26, 6.82], [1.29, 1.8, 0.49], [10.66, 9.86, 0.71], [5.69, 2.12, 5.17], [1.43, 4.62, 4.78], [7.22, 7.41, 3.76], [9.67, 6.7, 3.98], [6.94, 6.3, 0.19], [0.18, 5.67, 2.69], [3.67, 3.04, 11.32], [10.99, 8.9, 9.59], [2.46, 6.76, 5.96], [10.07, 11.3, 10.08], [8.42, 9.04, 8.04], [10.69, 3.41, 0.71], [10.22, 11.18, 3.07], [6.07, 7.65, 6.12], [5.49, 11.08, 7.58], [4.57, 3.79, 8.93], [10.09, 7.14, 7.93], [4.3, 3.48, 3.48], [1.21, 10.69, 10.33]], "Si": [[2.78, 1.68, 11.24], [11.1, 0.34, 6.9], [3.86, 11.35, 2.17], [10.54, 1.14, 3.89], [0.1, 7.79, 8.53], [8.68, 7.56, 8.65], [4.33, 8.53, 2.3], [8.27, 3.2, 3.75], [1.55, 4.96, 3.18], [4.49, 9.83, 7.9], [5.43, 6.16, 0.66], [1.87, 9.43, 3.35], [8.87, 9.73, 6.64], [6.99, 0.36, 7.55], [11.08, 10.17, 10.56], [2.03, 11.32, 9.08], [4.46, 5.05, 3.24], [5.91, 7.31, 7.7], [0.54, 2.74, 1.55], [2.05, 5.2, 6.16], [10.02, 3.65, 10.61], [4.65, 4.65, 7.56], [3.76, 4.25, 10.26], [9.94, 5.73, 2.73], [6.67, 3.0, 6.12], [5.43, 2.33, 3.59], [5.84, 7.26, 4.58], [9.29, 0.99, 9.2], [8.71, 7.99, 3.96], [8.53, 6.23, 11.34], [0.95, 5.05, 9.0], [10.41, 9.79, 2.3], [2.27, 8.34, 6.28]]}}, "density": {"method": "The volume that VASP's r²SCAN+rVV10 gave after the learned potential's quench.", "known_error": "It was 4% from the measured density (root mean square) in 45 oxide glasses and dense films.", "g_per_cm3": 2.23}, "thermal_conductivity": {"method": "Calculated by the harmonic theory of Allen and Feldman, in r²SCAN+rVV10 without spin, by our plane-wave PAW DFT code. That relaxed the cell's atoms again at its volume, to 0.003 eV/Å, and found its force constants by perturbation theory, at 500 eV and Γ. They were interpolated to 4×4×4 wavevectors, with the long-ranged forces of the Born charges. A mode's diffusivity sums its couplings to the others by the heat flux, and we gave that sum's delta function a Gaussian's standard deviation of 1.5 meV, which is four spacings of the lower half of the modes. The modes have Bose–Einstein statistics, and the structure is frozen at every temperature. Anharmonicity, the long free paths of sound waves, any electrons' heat and a film's interfaces are left out.", "known_error": "It usually reads low, and it failed its check on films. For about 55 bulk oxide glasses at room temperature, it gave a median 0.8 of the measured value, and 0.65 to 1.1 for eight in ten. About a quarter of those were measured as diffusivities, which we multiplied by our own heat capacities. For 19 oxide and nitride films the median was 0.8 too, but that range was 0.5 to 1.6, and it predicted the changes between one laboratory's films no better than assuming none. In–Zn and In–Ga–Zn oxides read 0.45 to 0.75, and no oxide of Hf or Zr could be checked. Other temperatures are nearly unchecked, and the cold values can be much lower still, as Si₃N₄'s was at 100 K.", "cautions": ["Some of these results are doubtful; see the notes after them."], "at_300_k_w_per_m_k": 1.12, "along_x_y_and_z_at_300_k_w_per_m_k": [1.18, 1.08, 1.11], "by_temperature_w_per_m_k": {"100 K": 0.577, "150 K": 0.792, "200 K": 0.94, "250 K": 1.05, "300 K": 1.12, "400 K": 1.23, "500 K": 1.3, "600 K": 1.34}, "notes_on_the_results": {"cautions": ["In this cell, some interpolated modes away from Γ are imaginary, and are left out."]}}, "dielectric_response": {"method": "Perturbation theory in r²SCAN+rVV10 by our DFT code, on a shifted 2×2×2 mesh, with the ions' part from the harmonic modes at Γ. One soft mode can dominate that part in a cell.", "known_error": "These weren't themselves checked against measurements. In 356 oxide cells both constants were a median 2% above those of a method in VASP, whose static constant erred by about 25% against measured oxides. That one was 1.6 to 1.8 times too high for five of nine films with much La or Zr, and only 0.4 to 0.6 of the four highest measured constants, those of Nb₂O₅, SrTa₂O₆, LaLuO₃ and a bismuth borate.", "electronic_dielectric_constant": 2.15, "static_dielectric_constant": 3.88, "mean_born_charges_e": {"O": -1.63, "Si": 3.26}}, "run_times": ["r²SCAN+rVV10 relaxation, perturbation theory with a field and Allen–Feldman sums in our DFT code (99 atoms): 411 s on 16 vCPUs (AMD EPYC)."]}